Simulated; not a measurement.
{"material": "amorphous Hf₀.₆Si₀.₄O₂ on GaN", "family": "amorphous insulators on GaN and silicon carbide", "design": {"channel": "GaN", "host": "Hf", "guest": "Si", "share": 0.4, "nitrogen": 0}, "what": "one periodic stack of amorphous Hf₀.₆Si₀.₄O₂ and GaN(0001), with two interfaces", "formula": "Ga120Hf22H18N120O83Si15", "method": "Quenched from the melt with the learned potential PET-MAD, and partly relaxed in r²SCAN with the channel's inner planes held. The barriers use this stack's line-up, HSE06 edges for the channel, and dielectric-dependent PBE0 edges for the vibrating glass. The channel is two mirrored halves, whose backs are capped with hydrogen and face each other across a gap.", "check_against_measurements": {"summary": "Barriers for holes were compared with 18 photoemission values from three groups, mostly of simple oxides on GaN. A change of insulator within one group's values was 0.63 eV off, against 1.03 eV for predicting no change, but among the metal oxides alone it was hardly better than predicting no change. Barriers for electrons failed the same check (1.6 eV off, no better than no change), and oxynitrides, the interface's own dipole and the other properties are unchecked.", "properties": {"barrier for holes": {"bar": "missed, with an error in a change of 0.63 eV, where 0.5 was allowed and predicting no change gives 1.03", "least_change_taken_as_resolved": "0.65 eV"}}, "failed": {"barrier for electrons": "an error in a change of 1.63 eV, against a bar of 0.50 and 1.60 for predicting no change"}}, "known_limit": "Against 12 measured cases on GaN and SiC, ten of this method's conduction edges were within about 0.8 eV, as often high as low. MgO's was about 3 eV too low, and that of an oxide of Al and Ti 1.5 eV too high. So a change in the barrier for electrons between insulators was no better than predicting none.", "caveats": ["By our own rule, a cell is partly crystallised if its cations' strongest Bragg peak is over half a perfect crystal's. Glassy ones have 0.15 to 0.4 of it, and some lie between.", "The hybrid's gaps of these glasses can miss those of real films by about 2 eV either way. Silica's is 9.9 eV against a measured 8.9 (Afanas'ev and Stesmans, 2000), and MgO's barriers on GaN are 2.3 eV for holes and 0.1 for electrons, against a measured 1.2 and 2.8 (Supardan and colleagues, 2019)."], "against_photoemission": "This very pair wasn't compared. In the check's HfO₂ on GaN, the barrier for holes is 0.31 eV above the median of 2 series of measurements (whose values span 1.3 eV). This design may miss by another amount.", "quench_ps": 13.8, "partly_crystallised": false, "strongest_bragg_peak_of_the_cations": 0.23, "barriers_ev": {"electrons": 2.641, "holes": 1.579}, "r2scan_gap_at_one_k_point_ev": 1.774, "largest_force_left_ev_angstrom": 0.068, "structure_from_learned_potential": {"lattice_angstrom": [[9.567, 5.524, 0.0], [-9.567, 5.524, 0.0], [0.0, 0.0, 46.315]], "sites_fractional": [["Ga", 0.9988, 0.4997, 0.6049], ["Ga", 0.1668, 0.8358, 0.6076], ["Ga", 0.0063, 0.003, 0.6064], ["Ga", 0.1729, 0.3392, 0.6038], ["Ga", 0.3282, 0.6688, 0.6089], ["Ga", 0.34, 0.1727, 0.6038], ["Ga", 0.4976, 0.4977, 0.6105], ["Ga", 0.676, 0.837, 0.6088], ["Ga", 0.4994, 0.0014, 0.5995], ["Ga", 0.6664, 0.3426, 0.605], ["Ga", 0.8426, 0.6686, 0.6062], ["Ga", 0.8411, 0.1676, 0.6062], ["N", 0.1645, 0.6686, 0.5925], ["N", 0.334, 0.0016, 0.5906], ["N", 0.1722, 0.1726, 0.5914], ["N", 0.3399, 0.5094, 0.5931], ["N", 0.5035, 0.8339, 0.5944], ["N", 0.5015, 0.3407, 0.5908], ["N", 0.6681, 0.6651, 0.5954], ["N", 0.8374, 0.0009, 0.5922], ["N", 0.6703, 0.1707, 0.5943], ["N", 0.8351, 0.4988, 0.5903], ["N", 0.0048, 0.8374, 0.5912], ["N", 0.003, 0.3351, 0.5908], ["Ga", 0.1663, 0.6671, 0.5504], ["Ga", 0.3313, 0.9996, 0.5487], ["Ga", 0.1667, 0.167, 0.5495], ["Ga", 0.3354, 0.5018, 0.5506], ["Ga", 0.5004, 0.831, 0.5502], ["Ga", 0.5001, 0.3353, 0.5495], ["Ga", 0.6664, 0.6653, 0.5516], ["Ga", 0.8341, 0.9996, 0.5502], ["Ga", 0.669, 0.1691, 0.5497], ["Ga", 0.8342, 0.5005, 0.5492], ["Ga", 0.0008, 0.8337, 0.5499], ["Ga", 0.0006, 0.334, 0.5493], ["N", 0.0, 0.5, 0.5359], ["N", 0.1667, 0.8333, 0.5359], ["N", 0.0, 0.0, 0.5359], ["N", 0.1667, 0.3333, 0.5359], ["N", 0.3333, 0.6667, 0.5359], ["N", 0.3333, 0.1667, 0.5359], ["N", 0.5, 0.5, 0.5359], ["N", 0.6667, 0.8333, 0.5359], ["N", 0.5, 0.0, 0.5359], ["N", 0.6667, 0.3333, 0.5359], ["N", 0.8333, 0.6667, 0.5359], ["N", 0.8333, 0.1667, 0.5359], ["Ga", 0.0, 0.5, 0.4936], ["Ga", 0.1667, 0.8333, 0.4936], ["Ga", 0.0, 0.0, 0.4936], ["Ga", 0.1667, 0.3333, 0.4936], ["Ga", 0.3333, 0.6667, 0.4936], ["Ga", 0.3333, 0.1667, 0.4936], ["Ga", 0.5, 0.5, 0.4936], ["Ga", 0.6667, 0.8333, 0.4936], ["Ga", 0.5, 0.0, 0.4936], ["Ga", 0.6667, 0.3333, 0.4936], ["Ga", 0.8333, 0.6667, 0.4936], ["Ga", 0.8333, 0.1667, 0.4936], ["N", 0.1667, 0.6667, 0.4798], ["N", 0.3333, 1.0, 0.4798], ["N", 0.1667, 0.1667, 0.4798], ["N", 0.3333, 0.5, 0.4798], ["N", 0.5, 0.8333, 0.4798], ["N", 0.5, 0.3333, 0.4798], ["N", 0.6667, 0.6667, 0.4798], ["N", 0.8333, 1.0, 0.4798], ["N", 0.6667, 0.1667, 0.4798], ["N", 0.8333, 0.5, 0.4798], ["N", 0.0, 0.8333, 0.4798], ["N", 1.0, 0.3333, 0.4798], ["Ga", 0.1667, 0.6667, 0.4376], ["Ga", 0.3333, 1.0, 0.4376], ["Ga", 0.1667, 0.1667, 0.4376], ["Ga", 0.3333, 0.5, 0.4376], ["Ga", 0.5, 0.8333, 0.4376], ["Ga", 0.5, 0.3333, 0.4376], ["Ga", 0.6667, 0.6667, 0.4376], ["Ga", 0.8333, 1.0, 0.4376], ["Ga", 0.6667, 0.1667, 0.4376], ["Ga", 0.8333, 0.5, 0.4376], ["Ga", 0.0, 0.8333, 0.4376], ["Ga", 1.0, 0.3333, 0.4376], ["N", 0.0, 0.5, 0.4237], ["N", 0.1667, 0.8333, 0.4237], ["N", 0.0, 0.0, 0.4237], ["N", 0.1667, 0.3333, 0.4237], ["N", 0.3333, 0.6667, 0.4237], ["N", 0.3333, 0.1667, 0.4237], ["N", 0.5, 0.5, 0.4237], ["N", 0.6667, 0.8333, 0.4237], ["N", 0.5, 0.0, 0.4237], ["N", 0.6667, 0.3333, 0.4237], ["N", 0.8333, 0.6667, 0.4237], ["N", 0.8333, 0.1667, 0.4237], ["Ga", 0.0, 0.5, 0.3815], ["Ga", 0.1667, 0.8333, 0.3815], ["Ga", 0.0, 0.0, 0.3815], ["Ga", 0.1667, 0.3333, 0.3815], ["Ga", 0.3333, 0.6667, 0.3815], ["Ga", 0.3333, 0.1667, 0.3815], ["Ga", 0.5, 0.5, 0.3815], ["Ga", 0.6667, 0.8333, 0.3815], ["Ga", 0.5, 0.0, 0.3815], ["Ga", 0.6667, 0.3333, 0.3815], ["Ga", 0.8333, 0.6667, 0.3815], ["Ga", 0.8333, 0.1667, 0.3815], ["N", 0.1667, 0.6667, 0.3677], ["N", 0.3333, 1.0, 0.3677], ["N", 0.1667, 0.1667, 0.3677], ["N", 0.3333, 0.5, 0.3677], ["N", 0.5, 0.8333, 0.3677], ["N", 0.5, 0.3333, 0.3677], ["N", 0.6667, 0.6667, 0.3677], ["N", 0.8333, 1.0, 0.3677], ["N", 0.6667, 0.1667, 0.3677], ["N", 0.8333, 0.5, 0.3677], ["N", 0.0, 0.8333, 0.3677], ["N", 1.0, 0.3333, 0.3677], ["H", 0.3333, 1.0, 0.3456], ["H", 0.1667, 0.1667, 0.3456], ["H", 0.3333, 0.5, 0.3456], ["H", 0.5, 0.8333, 0.3456], ["H", 0.6667, 0.6667, 0.3456], ["H", 0.6667, 0.1667, 0.3456], ["H", 0.8333, 0.5, 0.3456], ["H", 0.0, 0.8333, 0.3456], ["H", 1.0, 0.3333, 0.3456], ["Ga", 0.9922, 0.4949, 0.0006], ["Ga", 0.1567, 0.8288, 0.0029], ["Ga", 0.9981, 0.0019, 0.0024], ["Ga", 0.1654, 0.3334, 0.9999], ["Ga", 0.3254, 0.6665, 0.0002], ["Ga", 0.325, 0.1629, 0.0004], ["Ga", 0.5006, 0.5039, 0.9993], ["Ga", 0.6656, 0.832, 0.0024], ["Ga", 0.4867, 0.9965, 0.9969], ["Ga", 0.6635, 0.3289, 0.9991], ["Ga", 0.8318, 0.6676, 0.0016], ["Ga", 0.8299, 0.1637, 0.0004], ["N", 0.1589, 0.6603, 0.0147], ["N", 0.3272, 0.9985, 0.0141], ["N", 0.165, 0.1679, 0.0153], ["N", 0.3326, 0.5023, 0.0129], ["N", 0.495, 0.8348, 0.0126], ["N", 0.4963, 0.3322, 0.0115], ["N", 0.6639, 0.665, 0.0151], ["N", 0.8307, 0.0003, 0.0147], ["N", 0.658, 0.1587, 0.0128], ["N", 0.826, 0.4966, 0.0142], ["N", 0.9947, 0.8356, 0.0156], ["N", 0.9976, 0.3293, 0.0141], ["Ga", 0.1657, 0.6651, 0.0565], ["Ga", 0.3336, 0.0002, 0.0561], ["Ga", 0.1669, 0.1671, 0.0567], ["Ga", 0.3334, 0.5004, 0.0556], ["Ga", 0.499, 0.8343, 0.0555], ["Ga", 0.5, 0.3336, 0.0552], ["Ga", 0.6664, 0.6662, 0.0566], ["Ga", 0.8333, 0.0006, 0.0567], ["Ga", 0.6651, 0.165, 0.0554], ["Ga", 0.8324, 0.4993, 0.0561], ["Ga", 0.9992, 0.8337, 0.0571], ["Ga", 0.0001, 0.3327, 0.056], ["N", 0.0, 0.5, 0.0699], ["N", 0.1667, 0.8333, 0.0699], ["N", 0.0, 0.0, 0.0699], ["N", 0.1667, 0.3333, 0.0699], ["N", 0.3333, 0.6667, 0.0699], ["N", 0.3333, 0.1667, 0.0699], ["N", 0.5, 0.5, 0.0699], ["N", 0.6667, 0.8333, 0.0699], ["N", 0.5, 0.0, 0.0699], ["N", 0.6667, 0.3333, 0.0699], ["N", 0.8333, 0.6667, 0.0699], ["N", 0.8333, 0.1667, 0.0699], ["Ga", 0.0, 0.5, 0.1122], ["Ga", 0.1667, 0.8333, 0.1122], ["Ga", 0.0, 0.0, 0.1122], ["Ga", 0.1667, 0.3333, 0.1122], ["Ga", 0.3333, 0.6667, 0.1122], ["Ga", 0.3333, 0.1667, 0.1122], ["Ga", 0.5, 0.5, 0.1122], ["Ga", 0.6667, 0.8333, 0.1122], ["Ga", 0.5, 0.0, 0.1122], ["Ga", 0.6667, 0.3333, 0.1122], ["Ga", 0.8333, 0.6667, 0.1122], ["Ga", 0.8333, 0.1667, 0.1122], ["N", 0.1667, 0.6667, 0.126], ["N", 0.3333, 1.0, 0.126], ["N", 0.1667, 0.1667, 0.126], ["N", 0.3333, 0.5, 0.126], ["N", 0.5, 0.8333, 0.126], ["N", 0.5, 0.3333, 0.126], ["N", 0.6667, 0.6667, 0.126], ["N", 0.8333, 1.0, 0.126], ["N", 0.6667, 0.1667, 0.126], ["N", 0.8333, 0.5, 0.126], ["N", 0.0, 0.8333, 0.126], ["N", 1.0, 0.3333, 0.126], ["Ga", 0.1667, 0.6667, 0.1682], ["Ga", 0.3333, 1.0, 0.1682], ["Ga", 0.1667, 0.1667, 0.1682], ["Ga", 0.3333, 0.5, 0.1682], ["Ga", 0.5, 0.8333, 0.1682], ["Ga", 0.5, 0.3333, 0.1682], ["Ga", 0.6667, 0.6667, 0.1682], ["Ga", 0.8333, 1.0, 0.1682], ["Ga", 0.6667, 0.1667, 0.1682], ["Ga", 0.8333, 0.5, 0.1682], ["Ga", 0.0, 0.8333, 0.1682], ["Ga", 1.0, 0.3333, 0.1682], ["N", 0.0, 0.5, 0.182], ["N", 0.1667, 0.8333, 0.182], ["N", 0.0, 0.0, 0.182], ["N", 0.1667, 0.3333, 0.182], ["N", 0.3333, 0.6667, 0.182], ["N", 0.3333, 0.1667, 0.182], ["N", 0.5, 0.5, 0.182], ["N", 0.6667, 0.8333, 0.182], ["N", 0.5, 0.0, 0.182], ["N", 0.6667, 0.3333, 0.182], ["N", 0.8333, 0.6667, 0.182], ["N", 0.8333, 0.1667, 0.182], ["Ga", 0.0, 0.5, 0.2243], ["Ga", 0.1667, 0.8333, 0.2243], ["Ga", 0.0, 0.0, 0.2243], ["Ga", 0.1667, 0.3333, 0.2243], ["Ga", 0.3333, 0.6667, 0.2243], ["Ga", 0.3333, 0.1667, 0.2243], ["Ga", 0.5, 0.5, 0.2243], ["Ga", 0.6667, 0.8333, 0.2243], ["Ga", 0.5, 0.0, 0.2243], ["Ga", 0.6667, 0.3333, 0.2243], ["Ga", 0.8333, 0.6667, 0.2243], ["Ga", 0.8333, 0.1667, 0.2243], ["N", 0.1667, 0.6667, 0.2381], ["N", 0.3333, 1.0, 0.2381], ["N", 0.1667, 0.1667, 0.2381], ["N", 0.3333, 0.5, 0.2381], ["N", 0.5, 0.8333, 0.2381], ["N", 0.5, 0.3333, 0.2381], ["N", 0.6667, 0.6667, 0.2381], ["N", 0.8333, 1.0, 0.2381], ["N", 0.6667, 0.1667, 0.2381], ["N", 0.8333, 0.5, 0.2381], ["N", 0.0, 0.8333, 0.2381], ["N", 1.0, 0.3333, 0.2381], ["H", 0.3333, 1.0, 0.2601], ["H", 0.1667, 0.1667, 0.2601], ["H", 0.3333, 0.5, 0.2601], ["H", 0.5, 0.8333, 0.2601], ["H", 0.6667, 0.6667, 0.2601], ["H", 0.6667, 0.1667, 0.2601], ["H", 0.8333, 0.5, 0.2601], ["H", 0.0, 0.8333, 0.2601], ["H", 1.0, 0.3333, 0.2601], ["O", 0.2318, 0.8778, 0.6453], ["O", 0.03, 0.6268, 0.6916], ["O", 0.6186, 0.1314, 0.7998], ["O", 0.8877, 0.3227, 0.8014], ["O", 0.7744, 0.1977, 0.8553], ["O", 0.6148, 0.9373, 0.8669], ["Hf", 0.512, 0.3162, 0.6745], ["O", 0.178, 0.1886, 0.8451], ["O", 0.9074, 0.4734, 0.852], ["O", 0.874, 0.8472, 0.9187], ["Hf", 0.4333, 0.1419, 0.9257], ["O", 0.5406, 0.0815, 0.9018], ["Si", 0.1336, 0.8919, 0.7623], ["O", 0.4719, 0.714, 0.7465], ["O", 0.4607, 0.414, 0.7077], ["Hf", 0.402, 0.3819, 0.7533], ["Hf", 0.3069, 0.4209, 0.6819], ["O", 0.4513, 0.4572, 0.6506], ["Hf", 0.2543, 0.8216, 0.9353], ["Si", 0.6896, 0.4476, 0.7686], ["Si", 0.1486, 0.8593, 0.8271], ["O", 0.3156, 0.6021, 0.6993], ["O", 0.1858, 0.4514, 0.8279], ["O", 0.9447, 0.0703, 0.7855], ["O", 0.0493, 0.7378, 0.7446], ["O", 0.0606, 0.4875, 0.7364], ["O", 0.1651, 0.3619, 0.6439], ["O", 0.8304, 0.4865, 0.7499], ["O", 0.3022, 0.9919, 0.8249], ["Hf", 0.7778, 0.1483, 0.7742], ["O", 0.831, 0.3386, 0.9142], ["O", 0.1268, 0.7951, 0.9649], ["O", 0.667, 0.3994, 0.6425], ["O", 0.721, 0.5647, 0.9171], ["O", 0.0638, 0.8614, 0.796], ["O", 0.7336, 0.4598, 0.8018], ["Si", 0.8205, 0.3108, 0.9484], ["Hf", 0.4227, 0.1229, 0.7923], ["Hf", 0.5004, 0.724, 0.9379], ["O", 0.7073, 0.0307, 0.6889], ["O", 0.8471, 0.6843, 0.9633], ["O", 0.0868, 0.9881, 0.7449], ["Hf", 0.8468, 0.5092, 0.6691], ["O", 0.6681, 0.2887, 0.9597], ["Si", 0.7814, 0.065, 0.8658], ["O", 0.3298, 0.6923, 0.9597], ["O", 0.8643, 0.0132, 0.8457], ["O", 0.7145, 0.8586, 0.6472], ["Hf", 0.213, 0.0455, 0.6677], ["Hf", 0.5934, 0.1074, 0.7047], ["O", 0.7234, 0.9523, 0.757], ["Hf", 0.6454, 0.7355, 0.7653], ["O", 0.4048, 0.4963, 0.7857], ["Si", 0.0721, 0.3551, 0.7263], ["O", 0.2985, 0.9633, 0.7657], ["O", 0.4251, 0.1228, 0.6929], ["Hf", 0.8382, 0.4849, 0.8905], ["Hf", 0.1735, 0.076, 0.8766], ["O", 0.2518, 0.9721, 0.9116], ["O", 0.8566, 0.0908, 0.8973], ["Hf", 0.2968, 0.3634, 0.8191], ["Si", 0.5359, 0.9366, 0.8959], ["O", 0.8261, 0.1671, 0.9586], ["Hf", 0.9185, 0.9337, 0.8151], ["Si", 0.492, 0.3163, 0.8586], ["Si", 0.1607, 0.1716, 0.9481], ["O", 0.6284, 0.9171, 0.9213], ["Hf", 0.7257, 0.3053, 0.8282], ["O", 0.6237, 0.5431, 0.7573], ["O", 0.188, 0.3187, 0.9609], ["O", 0.6804, 0.8385, 0.963], ["O", 0.2945, 0.6738, 0.647], ["O", 0.7776, 0.6073, 0.694], ["O", 0.2197, 0.3634, 0.7333], ["O", 0.6641, 0.1574, 0.7435], ["O", 0.4223, 0.9851, 0.9567], ["O", 0.5287, 0.5537, 0.9599], ["O", 0.0549, 0.901, 0.8491], ["Hf", 0.0555, 0.515, 0.8213], ["O", 0.0561, 0.3447, 0.6907], ["O", 0.8867, 0.1789, 0.645], ["O", 0.83, 0.7943, 0.7452], ["O", 0.8745, 0.926, 0.6974], ["O", 0.9499, 0.4452, 0.963], ["O", 0.598, 0.766, 0.6978], ["O", 0.9752, 0.668, 0.9121], ["O", 0.6896, 0.3081, 0.6901], ["O", 0.5098, 0.2435, 0.8296], ["O", 0.4846, 0.341, 0.9263], ["O", 0.9752, 0.4444, 0.6455], ["Si", 0.4524, 0.7383, 0.7128], ["O", 0.9134, 0.6618, 0.6409], ["Hf", 0.9179, 0.0103, 0.7411], ["Si", 0.9991, 0.5709, 0.7534], ["O", 0.1353, 0.1471, 0.9138], ["O", 0.3088, 0.2289, 0.7865], ["O", 0.3908, 0.7945, 0.9059], ["O", 0.542, 0.2982, 0.763], ["O", 0.1396, 0.8866, 0.6956], ["Si", 0.0113, 0.324, 0.6563], ["Hf", 0.8338, 0.9933, 0.9336], ["Hf", 0.2293, 0.7525, 0.6776], ["O", 0.1386, 0.716, 0.8357], ["O", 0.6526, 0.3856, 0.87], ["O", 0.0083, 0.0483, 0.9625], ["O", 0.4157, 0.8633, 0.7041], ["O", 0.7351, 0.7855, 0.8041], ["O", 0.3839, 0.1935, 0.8808], ["Hf", 0.9381, 0.7714, 0.7087], ["O", 0.5006, 0.5922, 0.9093], ["O", 0.2854, 0.1418, 0.9601], ["O", 0.2335, 0.219, 0.6849], ["O", 0.4419, 0.4237, 0.8495], ["Si", 0.8689, 0.7066, 0.9297], ["Si", 0.5553, 0.5044, 0.9276], ["Si", 0.7259, 0.8983, 0.6806], ["O", 0.0684, 0.6011, 0.7843], ["O", 0.9425, 0.2129, 0.7399], ["O", 0.3848, 0.1773, 0.6421], ["O", 0.057, 0.0072, 0.6433]]}, "structure_after_r2scan": {"lattice_angstrom": [[9.567, 5.524, 0.0], [-9.567, 5.524, 0.0], [0.0, 0.0, 46.315]], "sites_fractional": [["Ga", 0.9979, 0.4958, 0.6046], ["Ga", 0.1686, 0.8345, 0.6077], ["Ga", 0.0084, 0.0023, 0.6064], ["Ga", 0.1741, 0.3387, 0.6034], ["Ga", 0.3314, 0.6666, 0.6088], ["Ga", 0.3416, 0.1719, 0.6033], ["Ga", 0.5005, 0.4982, 0.6094], ["Ga", 0.6785, 0.8373, 0.609], ["Ga", 0.4986, 0.001, 0.6007], ["Ga", 0.668, 0.3431, 0.6058], ["Ga", 0.8445, 0.6675, 0.6065], ["Ga", 0.8428, 0.1658, 0.6059], ["N", 0.1661, 0.6659, 0.593], ["N", 0.334, 0.0003, 0.5902], ["N", 0.1738, 0.1724, 0.5914], ["N", 0.3414, 0.5078, 0.5926], ["N", 0.5054, 0.8345, 0.5946], ["N", 0.504, 0.3406, 0.5906], ["N", 0.6707, 0.6659, 0.5952], ["N", 0.8393, 0.9995, 0.5919], ["N", 0.6713, 0.1701, 0.5947], ["N", 0.8361, 0.4982, 0.5903], ["N", 0.0062, 0.8359, 0.5913], ["N", 0.0042, 0.3334, 0.5903], ["Ga", 0.1664, 0.6669, 0.5507], ["Ga", 0.3316, 0.9994, 0.5487], ["Ga", 0.1669, 0.167, 0.5496], ["Ga", 0.3355, 0.5016, 0.5504], ["Ga", 0.5008, 0.8315, 0.5505], ["Ga", 0.5007, 0.3354, 0.5495], ["Ga", 0.6671, 0.6657, 0.5516], ["Ga", 0.8344, 0.9993, 0.5502], ["Ga", 0.6689, 0.169, 0.5501], ["Ga", 0.8341, 0.5004, 0.5493], ["Ga", 0.001, 0.8335, 0.5501], ["Ga", 0.0007, 0.3337, 0.5491], ["N", 0.0, 0.5, 0.5359], ["N", 0.1667, 0.8333, 0.5359], ["N", 0.0, 0.0, 0.5359], ["N", 0.1667, 0.3333, 0.5359], ["N", 0.3333, 0.6667, 0.5359], ["N", 0.3333, 0.1667, 0.5359], ["N", 0.5, 0.5, 0.5359], ["N", 0.6667, 0.8333, 0.5359], ["N", 0.5, 0.0, 0.5359], ["N", 0.6667, 0.3333, 0.5359], ["N", 0.8333, 0.6667, 0.5359], ["N", 0.8333, 0.1667, 0.5359], ["Ga", 0.0, 0.5, 0.4936], ["Ga", 0.1667, 0.8333, 0.4936], ["Ga", 0.0, 0.0, 0.4936], ["Ga", 0.1667, 0.3333, 0.4936], ["Ga", 0.3333, 0.6667, 0.4936], ["Ga", 0.3333, 0.1667, 0.4936], ["Ga", 0.5, 0.5, 0.4936], ["Ga", 0.6667, 0.8333, 0.4936], ["Ga", 0.5, 0.0, 0.4936], ["Ga", 0.6667, 0.3333, 0.4936], ["Ga", 0.8333, 0.6667, 0.4936], ["Ga", 0.8333, 0.1667, 0.4936], ["N", 0.1667, 0.6667, 0.4798], ["N", 0.3333, 1.0, 0.4798], ["N", 0.1667, 0.1667, 0.4798], ["N", 0.3333, 0.5, 0.4798], ["N", 0.5, 0.8333, 0.4798], ["N", 0.5, 0.3333, 0.4798], ["N", 0.6667, 0.6667, 0.4798], ["N", 0.8333, 1.0, 0.4798], ["N", 0.6667, 0.1667, 0.4798], ["N", 0.8333, 0.5, 0.4798], ["N", 0.0, 0.8333, 0.4798], ["N", 1.0, 0.3333, 0.4798], ["Ga", 0.1667, 0.6667, 0.4376], ["Ga", 0.3333, 1.0, 0.4376], ["Ga", 0.1667, 0.1667, 0.4376], ["Ga", 0.3333, 0.5, 0.4376], ["Ga", 0.5, 0.8333, 0.4376], ["Ga", 0.5, 0.3333, 0.4376], ["Ga", 0.6667, 0.6667, 0.4376], ["Ga", 0.8333, 1.0, 0.4376], ["Ga", 0.6667, 0.1667, 0.4376], ["Ga", 0.8333, 0.5, 0.4376], ["Ga", 0.0, 0.8333, 0.4376], ["Ga", 1.0, 0.3333, 0.4376], ["N", 0.0, 0.5, 0.4237], ["N", 0.1667, 0.8333, 0.4237], ["N", 0.0, 0.0, 0.4237], ["N", 0.1667, 0.3333, 0.4237], ["N", 0.3333, 0.6667, 0.4237], ["N", 0.3333, 0.1667, 0.4237], ["N", 0.5, 0.5, 0.4237], ["N", 0.6667, 0.8333, 0.4237], ["N", 0.5, 0.0, 0.4237], ["N", 0.6667, 0.3333, 0.4237], ["N", 0.8333, 0.6667, 0.4237], ["N", 0.8333, 0.1667, 0.4237], ["Ga", 0.0, 0.5, 0.3815], ["Ga", 0.1667, 0.8333, 0.3815], ["Ga", 0.0, 0.0, 0.3815], ["Ga", 0.1667, 0.3333, 0.3815], ["Ga", 0.3333, 0.6667, 0.3815], ["Ga", 0.3333, 0.1667, 0.3815], ["Ga", 0.5, 0.5, 0.3815], ["Ga", 0.6667, 0.8333, 0.3815], ["Ga", 0.5, 0.0, 0.3815], ["Ga", 0.6667, 0.3333, 0.3815], ["Ga", 0.8333, 0.6667, 0.3815], ["Ga", 0.8333, 0.1667, 0.3815], ["N", 0.1667, 0.6667, 0.3677], ["N", 0.3333, 1.0, 0.3677], ["N", 0.1667, 0.1667, 0.3677], ["N", 0.3333, 0.5, 0.3677], ["N", 0.5, 0.8333, 0.3677], ["N", 0.5, 0.3333, 0.3677], ["N", 0.6667, 0.6667, 0.3677], ["N", 0.8333, 1.0, 0.3677], ["N", 0.6667, 0.1667, 0.3677], ["N", 0.8333, 0.5, 0.3677], ["N", 0.0, 0.8333, 0.3677], ["N", 1.0, 0.3333, 0.3677], ["H", 0.3333, 1.0, 0.3456], ["H", 0.1667, 0.1667, 0.3456], ["H", 0.3333, 0.5, 0.3456], ["H", 0.5, 0.8333, 0.3456], ["H", 0.6667, 0.6667, 0.3456], ["H", 0.6667, 0.1667, 0.3456], ["H", 0.8333, 0.5, 0.3456], ["H", 0.0, 0.8333, 0.3456], ["H", 1.0, 0.3333, 0.3456], ["Ga", 0.9917, 0.4942, 0.0002], ["Ga", 0.1567, 0.8282, 0.0024], ["Ga", 0.9975, 0.0011, 0.0019], ["Ga", 0.1656, 0.3326, 0.9995], ["Ga", 0.3257, 0.6661, 0.9999], ["Ga", 0.3247, 0.1618, 0.0003], ["Ga", 0.5008, 0.5038, 0.9991], ["Ga", 0.6657, 0.832, 0.0016], ["Ga", 0.4874, 0.9962, 0.997], ["Ga", 0.663, 0.3281, 0.9988], ["Ga", 0.832, 0.6674, 0.0012], ["Ga", 0.83, 0.1634, 0.9997], ["N", 0.1589, 0.6597, 0.0144], ["N", 0.3273, 0.9977, 0.014], ["N", 0.1646, 0.167, 0.015], ["N", 0.3325, 0.5016, 0.0127], ["N", 0.4952, 0.8341, 0.0126], ["N", 0.4962, 0.3317, 0.0114], ["N", 0.6643, 0.6654, 0.0148], ["N", 0.8306, 0.0002, 0.0143], ["N", 0.6593, 0.1591, 0.0127], ["N", 0.8257, 0.4963, 0.014], ["N", 0.9951, 0.8354, 0.0154], ["N", 0.9977, 0.3288, 0.0137], ["Ga", 0.1656, 0.665, 0.0563], ["Ga", 0.3334, 0.0, 0.056], ["Ga", 0.1667, 0.167, 0.0565], ["Ga", 0.3332, 0.5002, 0.0555], ["Ga", 0.4991, 0.8342, 0.0554], ["Ga", 0.5, 0.3335, 0.0552], ["Ga", 0.6665, 0.6664, 0.0564], ["Ga", 0.8332, 0.0006, 0.0564], ["Ga", 0.6653, 0.165, 0.0554], ["Ga", 0.8323, 0.4994, 0.056], ["Ga", 0.9993, 0.8338, 0.0569], ["Ga", 0.0001, 0.3326, 0.0558], ["N", 0.0, 0.5, 0.0699], ["N", 0.1667, 0.8333, 0.0699], ["N", 0.0, 0.0, 0.0699], ["N", 0.1667, 0.3333, 0.0699], ["N", 0.3333, 0.6667, 0.0699], ["N", 0.3333, 0.1667, 0.0699], ["N", 0.5, 0.5, 0.0699], ["N", 0.6667, 0.8333, 0.0699], ["N", 0.5, 0.0, 0.0699], ["N", 0.6667, 0.3333, 0.0699], ["N", 0.8333, 0.6667, 0.0699], ["N", 0.8333, 0.1667, 0.0699], ["Ga", 0.0, 0.5, 0.1122], ["Ga", 0.1667, 0.8333, 0.1122], ["Ga", 0.0, 0.0, 0.1122], ["Ga", 0.1667, 0.3333, 0.1122], ["Ga", 0.3333, 0.6667, 0.1122], ["Ga", 0.3333, 0.1667, 0.1122], ["Ga", 0.5, 0.5, 0.1122], ["Ga", 0.6667, 0.8333, 0.1122], ["Ga", 0.5, 0.0, 0.1122], ["Ga", 0.6667, 0.3333, 0.1122], ["Ga", 0.8333, 0.6667, 0.1122], ["Ga", 0.8333, 0.1667, 0.1122], ["N", 0.1667, 0.6667, 0.126], ["N", 0.3333, 1.0, 0.126], ["N", 0.1667, 0.1667, 0.126], ["N", 0.3333, 0.5, 0.126], ["N", 0.5, 0.8333, 0.126], ["N", 0.5, 0.3333, 0.126], ["N", 0.6667, 0.6667, 0.126], ["N", 0.8333, 1.0, 0.126], ["N", 0.6667, 0.1667, 0.126], ["N", 0.8333, 0.5, 0.126], ["N", 0.0, 0.8333, 0.126], ["N", 1.0, 0.3333, 0.126], ["Ga", 0.1667, 0.6667, 0.1682], ["Ga", 0.3333, 1.0, 0.1682], ["Ga", 0.1667, 0.1667, 0.1682], ["Ga", 0.3333, 0.5, 0.1682], ["Ga", 0.5, 0.8333, 0.1682], ["Ga", 0.5, 0.3333, 0.1682], ["Ga", 0.6667, 0.6667, 0.1682], ["Ga", 0.8333, 1.0, 0.1682], ["Ga", 0.6667, 0.1667, 0.1682], ["Ga", 0.8333, 0.5, 0.1682], ["Ga", 0.0, 0.8333, 0.1682], ["Ga", 1.0, 0.3333, 0.1682], ["N", 0.0, 0.5, 0.182], ["N", 0.1667, 0.8333, 0.182], ["N", 0.0, 0.0, 0.182], ["N", 0.1667, 0.3333, 0.182], ["N", 0.3333, 0.6667, 0.182], ["N", 0.3333, 0.1667, 0.182], ["N", 0.5, 0.5, 0.182], ["N", 0.6667, 0.8333, 0.182], ["N", 0.5, 0.0, 0.182], ["N", 0.6667, 0.3333, 0.182], ["N", 0.8333, 0.6667, 0.182], ["N", 0.8333, 0.1667, 0.182], ["Ga", 0.0, 0.5, 0.2243], ["Ga", 0.1667, 0.8333, 0.2243], ["Ga", 0.0, 0.0, 0.2243], ["Ga", 0.1667, 0.3333, 0.2243], ["Ga", 0.3333, 0.6667, 0.2243], ["Ga", 0.3333, 0.1667, 0.2243], ["Ga", 0.5, 0.5, 0.2243], ["Ga", 0.6667, 0.8333, 0.2243], ["Ga", 0.5, 0.0, 0.2243], ["Ga", 0.6667, 0.3333, 0.2243], ["Ga", 0.8333, 0.6667, 0.2243], ["Ga", 0.8333, 0.1667, 0.2243], ["N", 0.1667, 0.6667, 0.2381], ["N", 0.3333, 1.0, 0.2381], ["N", 0.1667, 0.1667, 0.2381], ["N", 0.3333, 0.5, 0.2381], ["N", 0.5, 0.8333, 0.2381], ["N", 0.5, 0.3333, 0.2381], ["N", 0.6667, 0.6667, 0.2381], ["N", 0.8333, 1.0, 0.2381], ["N", 0.6667, 0.1667, 0.2381], ["N", 0.8333, 0.5, 0.2381], ["N", 0.0, 0.8333, 0.2381], ["N", 1.0, 0.3333, 0.2381], ["H", 0.3333, 1.0, 0.2601], ["H", 0.1667, 0.1667, 0.2601], ["H", 0.3333, 0.5, 0.2601], ["H", 0.5, 0.8333, 0.2601], ["H", 0.6667, 0.6667, 0.2601], ["H", 0.6667, 0.1667, 0.2601], ["H", 0.8333, 0.5, 0.2601], ["H", 0.0, 0.8333, 0.2601], ["H", 1.0, 0.3333, 0.2601], ["O", 0.2497, 0.875, 0.6445], ["O", 0.0538, 0.6027, 0.6863], ["O", 0.6163, 0.1392, 0.8005], ["O", 0.8816, 0.3283, 0.8018], ["O", 0.7656, 0.2102, 0.8578], ["O", 0.6131, 0.9438, 0.865], ["Hf", 0.5109, 0.3173, 0.674], ["O", 0.1583, 0.155, 0.8434], ["O", 0.906, 0.4823, 0.8518], ["O", 0.875, 0.8475, 0.9174], ["Hf", 0.4381, 0.1426, 0.9262], ["O", 0.5432, 0.08, 0.9027], ["Si", 0.1381, 0.8846, 0.7621], ["O", 0.499, 0.7382, 0.7485], ["O", 0.465, 0.4217, 0.7076], ["Hf", 0.4025, 0.3833, 0.7529], ["Hf", 0.3144, 0.4302, 0.6803], ["O", 0.4566, 0.4614, 0.6495], ["Hf", 0.2567, 0.8198, 0.9356], ["Si", 0.6903, 0.4564, 0.77], ["Si", 0.157, 0.8535, 0.8269], ["O", 0.3337, 0.607, 0.7022], ["O", 0.1629, 0.4232, 0.8273], ["O", 0.0094, 0.0849, 0.7867], ["O", 0.0481, 0.7329, 0.7437], ["O", 0.0585, 0.4859, 0.7356], ["O", 0.1674, 0.3645, 0.6434], ["O", 0.828, 0.4812, 0.7515], ["O", 0.3079, 0.9907, 0.8248], ["Hf", 0.7683, 0.162, 0.7732], ["O", 0.8261, 0.338, 0.9138], ["O", 0.1265, 0.7932, 0.9645], ["O", 0.6717, 0.4057, 0.6429], ["O", 0.7186, 0.5656, 0.9172], ["O", 0.0736, 0.857, 0.796], ["O", 0.7341, 0.4713, 0.8032], ["Si", 0.8166, 0.3092, 0.9479], ["Hf", 0.4213, 0.1208, 0.7915], ["Hf", 0.4996, 0.7229, 0.937], ["O", 0.7088, 0.039, 0.6857], ["O", 0.847, 0.6898, 0.963], ["O", 0.0935, 0.9781, 0.7425], ["Hf", 0.8577, 0.5121, 0.6698], ["O", 0.6627, 0.2848, 0.9592], ["Si", 0.7786, 0.0762, 0.8645], ["O", 0.3299, 0.6918, 0.9594], ["O", 0.8602, 0.041, 0.8407], ["O", 0.7248, 0.8601, 0.6472], ["Hf", 0.2258, 0.0422, 0.6671], ["Hf", 0.59, 0.1054, 0.7032], ["O", 0.7512, 0.9763, 0.766], ["Hf", 0.6667, 0.7537, 0.7697], ["O", 0.3814, 0.48, 0.7858], ["Si", 0.0702, 0.3531, 0.7259], ["O", 0.3037, 0.9572, 0.765], ["O", 0.4232, 0.1184, 0.6919], ["Hf", 0.8321, 0.4842, 0.8899], ["Hf", 0.1769, 0.0645, 0.8776], ["O", 0.2561, 0.9706, 0.9115], ["O", 0.8569, 0.0894, 0.8954], ["Hf", 0.2766, 0.3408, 0.8175], ["Si", 0.5362, 0.9353, 0.8948], ["O", 0.8237, 0.1658, 0.9578], ["Hf", 0.9506, 0.9575, 0.8194], ["Si", 0.4845, 0.3168, 0.858], ["Si", 0.1599, 0.1688, 0.9479], ["O", 0.6313, 0.909, 0.9184], ["Hf", 0.7205, 0.313, 0.8284], ["O", 0.6253, 0.5547, 0.76], ["O", 0.1858, 0.3159, 0.9604], ["O", 0.6779, 0.8414, 0.9622], ["O", 0.3093, 0.6619, 0.6477], ["O", 0.8063, 0.6174, 0.6972], ["O", 0.2119, 0.3504, 0.7329], ["O", 0.6424, 0.1434, 0.7432], ["O", 0.4244, 0.9841, 0.9569], ["O", 0.5274, 0.5529, 0.9597], ["O", 0.0611, 0.8877, 0.8503], ["Hf", 0.0526, 0.5109, 0.8214], ["O", 0.0548, 0.3373, 0.6904], ["O", 0.8981, 0.1678, 0.6438], ["O", 0.8342, 0.8125, 0.7459], ["O", 0.8854, 0.9449, 0.6973], ["O", 0.9448, 0.4434, 0.9628], ["O", 0.612, 0.7779, 0.698], ["O", 0.9714, 0.6656, 0.9117], ["O", 0.6876, 0.309, 0.6902], ["O", 0.5042, 0.2482, 0.8288], ["O", 0.4833, 0.3401, 0.9257], ["O", 0.9596, 0.424, 0.6437], ["Si", 0.4695, 0.748, 0.7146], ["O", 0.918, 0.6606, 0.641], ["Hf", 0.9417, 0.0295, 0.747], ["Si", 0.9978, 0.5683, 0.7535], ["O", 0.1359, 0.1432, 0.9136], ["O", 0.3065, 0.2194, 0.7844], ["O", 0.3913, 0.7942, 0.9053], ["O", 0.546, 0.3069, 0.7636], ["O", 0.1372, 0.8739, 0.6934], ["Si", 0.0112, 0.3171, 0.6559], ["Hf", 0.8344, 0.9945, 0.932], ["Hf", 0.2427, 0.7462, 0.6772], ["O", 0.1545, 0.7135, 0.8353], ["O", 0.6456, 0.3934, 0.8695], ["O", 0.0071, 0.0457, 0.962], ["O", 0.4274, 0.8675, 0.7047], ["O", 0.7732, 0.8005, 0.8066], ["O", 0.3838, 0.1904, 0.8805], ["Hf", 0.9444, 0.7988, 0.709], ["O", 0.4974, 0.5889, 0.9088], ["O", 0.2858, 0.1406, 0.9599], ["O", 0.2596, 0.2291, 0.6809], ["O", 0.4174, 0.4098, 0.8491], ["Si", 0.8678, 0.7068, 0.9293], ["Si", 0.5529, 0.5031, 0.9274], ["Si", 0.7363, 0.9099, 0.6801], ["O", 0.0704, 0.5973, 0.7841], ["O", 0.938, 0.216, 0.7409], ["O", 0.3968, 0.1737, 0.6407], ["O", 0.0715, 0.0044, 0.6422]]}, "definitions": "The barrier for holes is the channel's valence edge less the insulator's, and that for electrons is the insulator's conduction edge less the channel's. By our own rule, the glass's valence edge passes over one filled level for every 20 anions, which in oxides usually puts it 0.2 to 0.7 eV under the highest, and with nitrogen can put it further. Its conduction edge passes over up to as many empty levels that are spread over fewer than ten atoms.", "run_times": ["r²SCAN and HSE06 on the channel's crystal (4 atoms): 11 s on 16 vCPUs (Intel Xeon).", "melt, quench and vibrations of the glass with PET-MAD, 6 runs (105 atoms): 1,187 to 1,259 s each on 4 vCPUs (Intel Xeon).", "r²SCAN relaxation of the glass in the DFT code, 6 runs (105 atoms): 178 to 429 s each on 16 vCPUs (AMD EPYC, Intel Xeon).", "levels of the glass in the DFT code, once with HSE06 and twice with dielectric-dependent PBE0, 6 runs (105 atoms): 356 to 573 s each on 16 vCPUs (AMD EPYC, Intel Xeon).", "melt and quench of the insulator on the channel with PET-MAD, 10 runs (288 atoms): 1,500 to 2,247 s each on 16 vCPUs (AMD EPYC).", "r²SCAN relaxation of the stack in the DFT code, 10 runs (378 atoms): 423 to 1,807 s each on 16 vCPUs (AMD EPYC, Intel Xeon)."]}